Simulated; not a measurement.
{"material": "LuAgPb", "space_group": "P-62m (189)", "method": "Plane-wave PAW DFT in our DFT code, on a perfect, fully ordered crystal, which may really be disordered, or stable only at another pressure or temperature. The main method, r²SCAN, relaxed it at 0 K within its space group, and searched its primitive cell for a lower electronic or magnetic state. Its Fermi surface is in r²SCAN, PBEsol, LAK (the meta-GGA of Lebeda, Aschebrock and Kümmel), HSE06 and r²SCAN with spin–orbit coupling, all from that structure and any moments, with no further search. Spin–orbit coupling is left out unless it's named. The interpolated bands were cut into sheets at a row of energies, for a thermal mean at 295 K, and Chambers's formula was summed over the electrons' semiclassical orbits on them, without magnetic breakdown. Except in any section on phonons, the scattering isn't calculated. Every state is assumed to have either the same mean free path λ or the same relaxation time, whose size then cancels from the weak-field Hall coefficient.", "definitions": "The Hall tensor R is that of E = (R B) × J, and is negative for electrons. Its mean is a third of its trace. The Hall density is 1/|eR|, from that mean, and counts the carriers only for a single round pocket. ρλ is the resistivity times an equal path, and its mean is that of the mean conductivity. The Hall mobility is the size of the mean R over the mean resistivity, so in an anisotropic metal it mixes directions. It's left out where the anisotropy is extreme, or puts it above the mobility for every choice of axes. The ballistic conductance is per area of the named plane. x lies along a, y in the plane of a and b, and z at right angles to both.", "tests": "Our tests, as shares of a Hall tensor's largest component (or of 0.5e-10 m³/C, if that is more), for assumed scattering: in the main method, finer meshes and sheets moved about 4,000 metals' tensors at 0 K by a median 0.3%, about one in 100 by over 10%, and the worst by 56%. Our own sum over the triangles stands in for the orbits where the usual sheets failed, where ρλ differs over tenfold between directions, or where the tensors at 0 and 295 K lie very far apart. In PBEsol, VASP with BoltzTraP2 repeated 131 cells of up to 8 atoms within a median 2.5% for equal paths and 5% for equal times, though a tenth were over about 20% off, and the worst 73%. The finer settings moved the mean transverse magnetoresistance at 100 T nm by a median 0.3% of itself and up to 20%, where it's over 0.001%. HSE06's k-mesh is twice as coarse as the others', and neither it nor the phonons' meshes were tested.", "lab_check": "Our Hall coefficients missed their lab check, which was fixed beforehand for equal paths. In 15 nonmagnetic compounds at room temperature, two of them silicides and none an aluminide, the main method's differed from the measured ones by a median 59%, with one sign wrong, and 5 of 14 elements' signs were wrong too. For equal times the compounds' differed by 57%, with no sign wrong. With the phonons' own scattering they differed by 39%, with no sign wrong, in the 14 that gave a value. Most of the measurements are of films or were read off figures, and three doubtful ones were left out. Other studies of three of our worst misses, which we looked for only afterwards, differ from those used by up to tenfold and lie nearer to ours, so these figures may overstate our errors up to twofold.", "series": ["Crystals in P-62m with 3 Ag, 3 Lu and 1+2 X in the primitive cell: Hall coefficients"], "doubts": ["Some of these results are doubtful; see the notes after them."], "with_the_phonons'_scattering": "Its phonons weren't calculated, so its stability is unchecked too.", "Hall_coefficient_at_295_K_for_assumed_scattering_1e-10_m3_C": {"r²SCAN": {"equal_mean_free_paths": {"field along a": -33.3, "field along c": 83.5, "mean": 5.61}, "equal_relaxation_times": {"field along a": -24.3, "field along c": 195.0, "mean": 48.9}}, "PBEsol": {"equal_mean_free_paths": {"field along a": -18.2, "field along c": 79.5, "mean": 14.4}, "equal_relaxation_times": {"field along a": -21.0, "field along c": 175.0, "mean": 44.3}}, "LAK": {"equal_mean_free_paths": {"field along a": -34.3, "field along c": 84.9, "mean": 5.41}, "equal_relaxation_times": {"field along a": -32.8, "field along c": 202.0, "mean": 45.5}}, "HSE06": {"equal_mean_free_paths": {"field along a": -42.7, "field along c": 91.1, "mean": 1.92}, "equal_relaxation_times": {"field along a": -36.7, "field along c": 213.0, "mean": 46.5}}, "r²SCAN with spin–orbit coupling": {"equal_mean_free_paths": {"field along a": -49.7, "field along c": 62.5, "mean": -12.3}, "equal_relaxation_times": {"field along a": -42.4, "field along c": 77.1, "mean": -2.61}}}, "its_mean_for_equal_paths": {"sign": "The methods disagree on its sign.", "range_across_methods_1e-10_m3_C": 26.7, "as_percent_of_their_mean_size": 340.0}, "from_that_mean": {"PBEsol": {"sign": "as of holes", "Hall_density_1e22_per_cm3": 0.435, "Hall_density_per_atom": 0.103, "Hall_mobility_for_each_nm_of_path_cm2_V_s": 1.91}, "r²SCAN with spin–orbit coupling": {"sign": "as of electrons", "Hall_density_1e22_per_cm3": 0.506, "Hall_density_per_atom": 0.119, "Hall_mobility_for_each_nm_of_path_cm2_V_s": 1.26}}, "by_band_in_r²SCAN_for_equal_paths": {"about": "The bands near the Fermi level, upwards in energy, but for those with next to no part. Two that a screw axis sticks together on a face of the zone count as one.", "bands": [{"percent_of_the_conductivity": 0.9, "part_of_the_mean_Hall_coefficient_1e-10_m3_C": 4.31}, {"percent_of_the_conductivity": 12.9, "part_of_the_mean_Hall_coefficient_1e-10_m3_C": 23.3}, {"percent_of_the_conductivity": 27.4, "part_of_the_mean_Hall_coefficient_1e-10_m3_C": 23.3}, {"percent_of_the_conductivity": 58.8, "part_of_the_mean_Hall_coefficient_1e-10_m3_C": -45.3}]}, "magnetoresistance": {"about": "The rise of the resistivity in a field, in % and to no finer than 0.001, for equal paths. It depends only on the field times the path. A mean is over fields and currents along x, y and z. These values have no lab check.", "transverse_mean": {"r²SCAN": {"100 T nm": 2.5, "1000 T nm": 94.0}, "PBEsol": {"100 T nm": 2.1, "1000 T nm": 73.0}, "LAK": {"100 T nm": 2.7, "1000 T nm": 97.0}, "HSE06": {"100 T nm": 2.6, "1000 T nm": 100.0}, "r²SCAN with spin–orbit coupling": {"100 T nm": 3.5, "1000 T nm": 100.0}}, "longitudinal_mean": {"r²SCAN": {"100 T nm": 0.71, "1000 T nm": 15.0}, "PBEsol": {"100 T nm": 0.67, "1000 T nm": 14.0}, "LAK": {"100 T nm": 0.78, "1000 T nm": 16.0}, "HSE06": {"100 T nm": 0.71, "1000 T nm": 15.0}, "r²SCAN with spin–orbit coupling": {"100 T nm": 1.0, "1000 T nm": 18.0}}, "in_r²SCAN_at_100_T_nm": {"field along x": {"current along x": 1.1, "current along y": 3.3, "current along z": 3.5}, "field along y": {"current along x": 3.3, "current along y": 1.0, "current along z": 3.5}, "field along z": {"current along x": 0.8, "current along y": 0.8, "current along z": 0.016}}}, "Fermi_surface": {"r²SCAN": {"rho_lambda_1e-16_ohm_m2": {"along a": 126.0, "along c": 53.7, "mean": 87.0}, "mean_speed_1e5_m_s": 4.57, "ballistic_conductance_1e15_S_m2": {"(0001)": 0.112, "(10-10)": 0.0652, "(11-20)": 0.0648, "(10-11)": 0.104}}, "PBEsol": {"rho_lambda_1e-16_ohm_m2": {"along a": 114.0, "along c": 44.8, "mean": 75.3}, "mean_speed_1e5_m_s": 4.48, "ballistic_conductance_1e15_S_m2": {"(0001)": 0.133, "(10-10)": 0.073, "(11-20)": 0.0726, "(10-11)": 0.122}}, "LAK": {"rho_lambda_1e-16_ohm_m2": {"along a": 125.0, "along c": 54.9, "mean": 87.5}, "mean_speed_1e5_m_s": 4.77, "ballistic_conductance_1e15_S_m2": {"(0001)": 0.111, "(10-10)": 0.0653, "(11-20)": 0.0651, "(10-11)": 0.103}}, "HSE06": {"rho_lambda_1e-16_ohm_m2": {"along a": 135.0, "along c": 59.3, "mean": 94.7}, "mean_speed_1e5_m_s": 5.24, "ballistic_conductance_1e15_S_m2": {"(0001)": 0.102, "(10-10)": 0.0605, "(11-20)": 0.0599, "(10-11)": 0.0949}}, "r²SCAN with spin–orbit coupling": {"rho_lambda_1e-16_ohm_m2": {"along a": 136.0, "along c": 63.4, "mean": 98.3}, "mean_speed_1e5_m_s": 4.19, "ballistic_conductance_1e15_S_m2": {"(0001)": 0.0972, "(10-10)": 0.0604, "(11-20)": 0.0592, "(10-11)": 0.0903}}}, "at_0_K": {"Hall_coefficient_1e-10_m3_C": {"r²SCAN": {"equal_mean_free_paths": {"field along a": -33.3, "field along c": 80.0, "mean": 4.49}, "equal_relaxation_times": {"field along a": -19.3, "field along c": 185.0, "mean": 48.8}}, "PBEsol": {"equal_mean_free_paths": {"field along a": -19.3, "field along c": 76.0, "mean": 12.4}, "equal_relaxation_times": {"field along a": -28.5, "field along c": 170.0, "mean": 37.6}}, "LAK": {"equal_mean_free_paths": {"field along a": -36.5, "field along c": 80.2, "mean": 2.35}, "equal_relaxation_times": {"field along a": -45.9, "field along c": 194.0, "mean": 34.2}}, "HSE06": {"equal_mean_free_paths": {"field along a": -42.6, "field along c": 90.6, "mean": 1.81}, "equal_relaxation_times": {"field along a": -51.8, "field along c": 211.0, "mean": 35.7}}, "r²SCAN with spin–orbit coupling": {"equal_mean_free_paths": {"field along a": -53.8, "field along c": 58.8, "mean": -16.3}, "equal_relaxation_times": {"field along a": -46.5, "field along c": 73.7, "mean": -6.39}}}, "largest_change_of_a_component_with_finer_meshes_and_sheets_in_r²SCAN": {"equal_mean_free_paths": {"1e-10_m3_C": 0.08, "percent_of_the_largest_component": 0.1}, "equal_relaxation_times": {"1e-10_m3_C": 0.33, "percent_of_the_largest_component": 0.2}}}, "copper_calculated_likewise": {"Hall_coefficient_at_295_K_1e-10_m3_C": {"with_the_phonons'_scattering": {"r²SCAN": -0.399, "PBEsol": -0.389, "RPBE": -0.477}, "equal_mean_free_paths": {"r²SCAN": -0.357, "PBEsol": -0.358, "LAK": -0.35, "HSE06": -0.375}, "equal_relaxation_times": {"r²SCAN": -0.452, "PBEsol": -0.453, "LAK": -0.444, "HSE06": -0.472}}, "transverse_magnetoresistance_at_100_T_nm_percent": {"r²SCAN": 0.027, "PBEsol": 0.027, "LAK": 0.027, "HSE06": 0.028}}, "structure_in_r²SCAN": {"conventional_cell": {"lengths_A": [7.4107, 7.4107, 4.4672], "angles_deg": [90.0, 90.0, 120.0]}, "primitive_vectors_A": [[7.4107, 0.0, 0.0], [-3.7053, 6.4178, 0.0], [0.0, 0.0, 4.4672]], "fractional_sites": [["Lu", 0.4285, 0.0, 0.0], ["Lu", 0.0, 0.4285, 0.0], ["Lu", 0.5715, 0.5715, 0.0], ["Ag", 0.7529, 0.0, 0.5], ["Ag", 0.0, 0.7529, 0.5], ["Ag", 0.2471, 0.2471, 0.5], ["Pb", 0.0, 0.0, 0.0], ["Pb", 0.3333, 0.6667, 0.5], ["Pb", 0.6667, 0.3333, 0.5]]}, "notes_on_the_results": {"doubts": ["In r²SCAN its bands' parts of the mean Hall coefficient for equal paths nearly cancel, so unequal scattering could change even its sign.", "In r²SCAN its ρλ differs 2.3-fold between directions, so a polycrystal's Hall coefficient can lie far from this mean."]}, "run_times": ["r²SCAN relaxation of the crystal, with a search for lower electronic states, in our DFT code (9 atoms): 258 s on 32 vCPUs (AMD EPYC 9755).", "r²SCAN Fermi sheets at 295 K, with their orbits in a magnetic field, in our DFT code (9 atoms): 72 s on 16 vCPUs (AMD EPYC).", "r²SCAN Fermi sheets at 0 K, with their orbits in a magnetic field, in our DFT code, 2 runs (9 atoms): 23 to 53 s each on 16 vCPUs (AMD EPYC, Intel Xeon).", "PBEsol Fermi sheets at 295 K, with their orbits in a magnetic field, in our DFT code (9 atoms): 40 s on 16 vCPUs (Intel Xeon).", "PBEsol Fermi sheets at 0 K, with their orbits in a magnetic field, in our DFT code (9 atoms): 25 s on 16 vCPUs (Intel Xeon).", "LAK Fermi sheets at 295 K, with their orbits in a magnetic field, in our DFT code (9 atoms): 47 s on 16 vCPUs (AMD EPYC).", "LAK Fermi sheets at 0 K, with their orbits in a magnetic field, in our DFT code (9 atoms): 39 s on 16 vCPUs (Intel Xeon).", "HSE06 Fermi sheets at 295 K, with their orbits in a magnetic field, in our DFT code (9 atoms): 112 s on 16 vCPUs (AMD EPYC).", "HSE06 Fermi sheets at 0 K, with their orbits in a magnetic field, in our DFT code (9 atoms): 171 s on 16 vCPUs (AMD EPYC).", "r²SCAN with spin–orbit coupling Fermi sheets at 295 K, with their orbits in a magnetic field, in our DFT code (9 atoms): 296 s on 16 vCPUs (Intel Xeon).", "r²SCAN with spin–orbit coupling Fermi sheets at 0 K, with their orbits in a magnetic field, in our DFT code (9 atoms): 77 s on 16 vCPUs (AMD EPYC)."]}